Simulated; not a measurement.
{"formula": "CaAuIn2", "space_group": "Cmcm", "property": "Seebeck coefficient against doping and temperature", "of": {"carriers": "holes"}, "method": {"name": "Boltzmann equation at a constant relaxation time, on r²SCAN's bands with spin–orbit coupling", "program": "The DFT code and BoltzTraP2 26.3.1", "known_error": "In our tests on six undoped semimetals at 300 K, it had the wrong sign in four, and missed the measured coefficients by 9 to 177 μV/K. In later tests with the DFT code on ScAs and WSi₂, whose bands overlap by over 1 eV, it had the right signs, and missed their small coefficients by up to 7 μV/K. Our only test on a doped crystal whose bands overlap by over 0.1 eV in r²SCAN was Cu₃SbSe₄, which is really a semiconductor, and there it missed measured coefficients by up to 340 μV/K."}, "notes": ["Each mass is that of one parabolic band with as many holes and the same conductivity or Seebeck coefficient. Those are of the holes alone, and count the undoped crystal's own among them. The Seebeck mass is null where no such band was found.", "The values without an axis are for grains of all orientations side by side.", "While one sign of carrier conducts, the coefficient depends on how the relaxation time changes with energy, and not on its length. The second set of values has scattering in proportion to the density of states, which in doped crystals missed measurements by more, nearly always falling short, and sometimes had the wrong sign. Among undoped semimetals it had the measured sign in CoSi, NbP, NbAs, TaAs and ScAs, but on r²SCAN's bands not in Fe₂VAl.", "Doping only moves the Fermi level in the static crystal's bands, which is crude at 10²¹ per cm³. Phonon drag and polarons are left out, and whether the crystal can be so doped or so heated isn't calculated."], "caution": "Some of these results are doubtful; see the notes after them.", "structure": {"cell": {"a": 4.581, "b": 10.864, "c": 7.6}, "sites": [["Ca", "4c", 0, 0.0749, 0.25], ["Au", "4c", 0, 0.7888, 0.25], ["In", "8f", 0, 0.3645, 0.0509]], "relaxed_in": "r²SCAN", "starting_structure": "a measured one from the Crystallography Open Database"}, "values": {"seebeck_coefficient_microvolt_per_K": null}, "ground_state": {"method": "r²SCAN", "program": "dft", "energy_above_hull_meV_per_atom": 0, "magnetic_order": "none"}, "notes_on_the_results": {"notes": ["The interpolation misses further points by about 21 meV and puts a band edge 58 meV beyond every calculated level, which is more than our check allows. So the figures are only a guide, and aren't counted as this crystal's values.", "The undoped crystal's own electrons and holes change the coefficient by 10 μV/K or more up to 10²⁰ per cm³ at 300 K, up to 10²¹ at 600 K and up to 10²¹ at 900 K, and the second set's often at heavier doping and lower temperature too. Those values, of which some even have their sign reversed, hang on the overlap, and on giving electrons and holes the same relaxation time. r²SCAN can close a real gap.", "The bands have an overlap of 2.58 eV, against an overlap of 2.53 eV without spin–orbit coupling. A narrow gap or an overlap can change much with the method, and these results with it.", "Within 0.3 eV of their top, the valence bands have maxima at a point near k = (0.06, 0.92, 0.1) (4 valleys). Here k is in the reciprocal axes of the conventional cell. Valleys with a barrier of under 15 meV between them count as one.", "BoltzTraP2 interpolated the bands from 806 k-points that symmetry leaves distinct, and misses further points in and around the overlap by about 21 meV.", "If the real crystal has a gap, even HSE06 may leave it too narrow or closed, since the structure was relaxed without one, which can move the bonds that set it.", "The undoped values hang on the overlap, and the coefficient above all on the assumption that electrons and holes have the same relaxation time. At 600 and 900 K the two sets disagree even in its sign, so the bands alone don't settle it.", "The highest power factor is sought among the dopings of 10¹⁷ to 10²¹ per cm³ that give the coefficient the carriers' own sign, and leave the Fermi level within 0.5 eV of the overlap. At 300, 600 and 900 K it is still rising at one of those limits. At 300, 600 and 900 K its coefficient is under 100 μV/K in size, so the carriers' own conduction of heat would leave a poor thermoelectric."]}, "run_times": {"this_property": ["r²SCAN+SOC single point with band energies, 4 runs (8 atoms, 288 k-points): from 25 s (bands at 52 k-points) to 87 s (bands at 263 k-points) on 16 vCPUs (AMD EPYC), summing to 4.2 min.", "BoltzTraP2, band interpolation and Boltzmann transport (8 atoms, 12 bands, 806 irreducible k-points): 39 s on 4 vCPUs (AMD EPYC).", "BoltzTraP2, band interpolation and search for valleys (8 atoms, 12 bands, 806 irreducible k-points): 28 s on 4 vCPUs (AMD EPYC).", "Together these used 72 vCPU-minutes."]}}